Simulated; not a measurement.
{"series": "decomposition of an adsorbed fragment, as the reaction changes (crystal: Si; face: (001)-2×1; cover of the other sites: none; other atom's group: Cl; a guest atom: with one P atom in the nearest like top site that isn't bonded to the site; at the two atoms of one dimer (Si–SiH₂Cl and Si–Cl))", "what_changes": "the reaction", "about": "These values are gathered from the members' own records, and the series may have further members that aren't given here. A pair of members is compared in the methods that have both. The methods disagree on it if two put it in opposite orders, each by more than any stated margin, and it's otherwise too close to tell if one is within that margin. Signs are counted likewise. A percentage is null where the mean size is within the margin. Agreement between methods doesn't show that they're right.", "quantities": [{"quantity": "the barrier from the lowest earlier minimum on the surface to the saddle, in eV", "methods_and_checks": ["Plane-wave PAW DFT on slabs in the DFT code, with no zero-point terms. A learned potential proposed the structures, r²SCAN+rVV10 converged them, and any other method is a single point on those. This sort of step missed our check against measurements. Against a barrier that we estimated from the measured lifetime of SiH₃ on Si(001) and an assumed prefactor, with zero-point terms added and the lowest of our mechanisms, r²SCAN+rVV10 was 0.34 eV too low (36% of its size). On the same structures the error was 0.34 eV (37%) in HSE06-D3(BJ), 0.53 eV (56%) in rev-vdW-DF2, 0.40 eV (43%) in RPBE. RPBE has no dispersion term, so can put a state that dispersion binds, as it does a large adsorbed molecule, far too high. The methods' agreement is therefore also counted without it."], "members": [{"member": "SiH₂Cl* → SiHCl* + H*", "note": "Its own record lists a doubt. In one of its states a bare dimer is flat, and the methods disagree on what that costs.", "r²SCAN+rVV10": 1.0, "HSE06-D3(BJ)": 1.17, "rev-vdW-DF2": 1.27, "RPBE": 1.29}, {"member": "SiH₂Cl* → SiH₂* + Cl*", "note": "Its own record lists a doubt. ", "r²SCAN+rVV10": 0.67, "HSE06-D3(BJ)": 0.69, "rev-vdW-DF2": 0.6, "RPBE": 0.83}], "agreement": {"margin": 0.03, "all methods but RPBE": {"on_each_member's_sign": {"agree": 2, "disagree": 0}, "on_each_pair's_order": {"agree": 1, "disagree": 0}}, "all methods": {"on_each_member's_sign": {"agree": 2, "disagree": 0}, "on_each_pair's_order": {"agree": 1, "disagree": 0}}, "HSE06-D3(BJ) against r²SCAN+rVV10": {"on_each_member's_sign": {"agree": 2, "disagree": 0}, "on_each_pair's_order": {"agree": 1, "disagree": 0}, "mean_difference": 0.095, "mean_absolute_difference_as_percent_of_the_mean_size": 11.4, "mean_absolute_difference_in_changes_between_members_as_percent_of_their_mean_size": 45.5}, "rev-vdW-DF2 against r²SCAN+rVV10": {"on_each_member's_sign": {"agree": 2, "disagree": 0}, "on_each_pair's_order": {"agree": 1, "disagree": 0}, "mean_difference": 0.1, "mean_absolute_difference_as_percent_of_the_mean_size": 20.4, "mean_absolute_difference_in_changes_between_members_as_percent_of_their_mean_size": 103.0}, "RPBE against r²SCAN+rVV10": {"on_each_member's_sign": {"agree": 2, "disagree": 0}, "on_each_pair's_order": {"agree": 1, "disagree": 0}, "mean_difference": 0.225, "mean_absolute_difference_as_percent_of_the_mean_size": 26.9, "mean_absolute_difference_in_changes_between_members_as_percent_of_their_mean_size": 39.4}}}, {"quantity": "the largest rise on the whole way from the reactants to the products, any desorption included, in eV", "methods_and_checks": ["Plane-wave PAW DFT on slabs in the DFT code, with no zero-point terms. A learned potential proposed the structures, r²SCAN+rVV10 converged them, and any other method is a single point on those. This sort of step missed our check against measurements. Against a barrier that we estimated from the measured lifetime of SiH₃ on Si(001) and an assumed prefactor, with zero-point terms added and the lowest of our mechanisms, r²SCAN+rVV10 was 0.34 eV too low (36% of its size). On the same structures the error was 0.34 eV (37%) in HSE06-D3(BJ), 0.53 eV (56%) in rev-vdW-DF2, 0.40 eV (43%) in RPBE. RPBE has no dispersion term, so can put a state that dispersion binds, as it does a large adsorbed molecule, far too high. The methods' agreement is therefore also counted without it."], "members": [{"member": "SiH₂Cl* → SiHCl* + H*", "note": "Its own record lists a doubt. In one of its states a bare dimer is flat, and the methods disagree on what that costs.", "r²SCAN+rVV10": 1.0, "HSE06-D3(BJ)": 1.17, "rev-vdW-DF2": 1.27, "RPBE": 1.29}, {"member": "SiH₂Cl* → SiH₂* + Cl*", "note": "Its own record lists a doubt. ", "r²SCAN+rVV10": 0.67, "HSE06-D3(BJ)": 0.69, "rev-vdW-DF2": 0.6, "RPBE": 0.83}], "agreement": {"margin": 0.03, "all methods but RPBE": {"on_each_member's_sign": {"agree": 2, "disagree": 0}, "on_each_pair's_order": {"agree": 1, "disagree": 0}}, "all methods": {"on_each_member's_sign": {"agree": 2, "disagree": 0}, "on_each_pair's_order": {"agree": 1, "disagree": 0}}, "HSE06-D3(BJ) against r²SCAN+rVV10": {"on_each_member's_sign": {"agree": 2, "disagree": 0}, "on_each_pair's_order": {"agree": 1, "disagree": 0}, "mean_difference": 0.095, "mean_absolute_difference_as_percent_of_the_mean_size": 11.4, "mean_absolute_difference_in_changes_between_members_as_percent_of_their_mean_size": 45.5}, "rev-vdW-DF2 against r²SCAN+rVV10": {"on_each_member's_sign": {"agree": 2, "disagree": 0}, "on_each_pair's_order": {"agree": 1, "disagree": 0}, "mean_difference": 0.1, "mean_absolute_difference_as_percent_of_the_mean_size": 20.4, "mean_absolute_difference_in_changes_between_members_as_percent_of_their_mean_size": 103.0}, "RPBE against r²SCAN+rVV10": {"on_each_member's_sign": {"agree": 2, "disagree": 0}, "on_each_pair's_order": {"agree": 1, "disagree": 0}, "mean_difference": 0.225, "mean_absolute_difference_as_percent_of_the_mean_size": 26.9, "mean_absolute_difference_in_changes_between_members_as_percent_of_their_mean_size": 39.4}}}, {"quantity": "the reaction energy, in eV", "methods_and_checks": ["Plane-wave PAW DFT on slabs in the DFT code, with no zero-point terms. A learned potential proposed the structures, r²SCAN+rVV10 converged them, and any other method is a single point on those. This sort of step missed our check against measurements. Against a barrier that we estimated from the measured lifetime of SiH₃ on Si(001) and an assumed prefactor, with zero-point terms added and the lowest of our mechanisms, r²SCAN+rVV10 was 0.34 eV too low (36% of its size). On the same structures the error was 0.34 eV (37%) in HSE06-D3(BJ), 0.53 eV (56%) in rev-vdW-DF2, 0.40 eV (43%) in RPBE. RPBE has no dispersion term, so can put a state that dispersion binds, as it does a large adsorbed molecule, far too high. The methods' agreement is therefore also counted without it."], "members": [{"member": "SiH₂Cl* → SiHCl* + H*", "note": "Its own record lists a doubt. In one of its states a bare dimer is flat, and the methods disagree on what that costs.", "r²SCAN+rVV10": -0.89, "HSE06-D3(BJ)": -0.8, "rev-vdW-DF2": -0.74, "RPBE": -0.79}, {"member": "SiH₂Cl* → SiH₂* + Cl*", "note": "Its own record lists a doubt.", "r²SCAN+rVV10": -0.83, "HSE06-D3(BJ)": -0.76, "rev-vdW-DF2": -0.7, "RPBE": -0.69}], "agreement": {"margin": 0.03, "all methods but RPBE": {"on_each_member's_sign": {"agree": 2, "disagree": 0}, "on_each_pair's_order": {"agree": 1, "disagree": 0}}, "all methods": {"on_each_member's_sign": {"agree": 2, "disagree": 0}, "on_each_pair's_order": {"agree": 1, "disagree": 0}}, "HSE06-D3(BJ) against r²SCAN+rVV10": {"on_each_member's_sign": {"agree": 2, "disagree": 0}, "on_each_pair's_order": {"agree": 1, "disagree": 0}, "mean_difference": 0.08, "mean_absolute_difference_as_percent_of_the_mean_size": 9.3, "mean_absolute_difference_in_changes_between_members_as_percent_of_their_mean_size": 33.3}, "rev-vdW-DF2 against r²SCAN+rVV10": {"on_each_member's_sign": {"agree": 2, "disagree": 0}, "on_each_pair's_order": {"agree": 1, "disagree": 0}, "mean_difference": 0.14, "mean_absolute_difference_as_percent_of_the_mean_size": 16.3, "mean_absolute_difference_in_changes_between_members_as_percent_of_their_mean_size": 33.3}, "RPBE against r²SCAN+rVV10": {"on_each_member's_sign": {"agree": 2, "disagree": 0}, "on_each_pair's_order": {"agree": 1, "disagree": 0}, "mean_difference": 0.12, "mean_absolute_difference_as_percent_of_the_mean_size": 14.0, "mean_absolute_difference_in_changes_between_members_as_percent_of_their_mean_size": 66.7}}}]}